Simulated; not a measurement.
{"formula": "Ta3Mn8In", "space_group": "P3m1", "property": "electric field gradients and quadrupole couplings", "method": {"name": "r²SCAN", "program": "dft", "known_error": "In our tests on 74 crystals, none a known magnet or with a U, 83 quadrupole couplings lay typically 10% from the measured ones, but small ones can be far off, and in four salts with nearly degenerate d orbitals Fe's Mössbauer splittings were mostly 1.6 to 3 times too large."}, "notes": ["The gradients are for atoms at rest. Vzz is the tensor's principal value of largest size. A coupling is the size of eQVzz/h, for the isotope's tabulated quadrupole moment Q (Stone, IAEA, INDC(NDS)-0833, 2021). A site's number counts its element's sites in the structure's order.", "Spin–orbit coupling is left out, which can move the gradients at and beside Ta and In. In our tests it moved some heavy elements' by next to nothing, and Bi's in Bi₂Se₃ by over half.", "The remaining notes are on the crystal's structure and ground state.", "r²SCAN can give a metal moments that are too large, or that the real one lacks, and can choose the wrong order.", "r²SCAN's large moments on Mn made several metals' volumes over 5% too large in our tests."], "caution": "The crystal's structure or ground state is in some doubt; see the notes after the results.", "values": {"sites": {"Ta1": {"Vzz_1e21_V_per_m2": -10.7, "asymmetry": 0.5, "isotope": "181Ta", "quadrupole_coupling_size_MHz": 824, "highest_NQR_line_MHz": 172}, "Ta2": {"Vzz_1e21_V_per_m2": -4.4, "asymmetry": 0.06, "isotope": "181Ta", "quadrupole_coupling_size_MHz": 337, "highest_NQR_line_MHz": 72.2}, "Ta3": {"Vzz_1e21_V_per_m2": 9.33, "asymmetry": 0.68, "isotope": "181Ta", "quadrupole_coupling_size_MHz": 715, "highest_NQR_line_MHz": 146}, "Mn1": {"Vzz_1e21_V_per_m2": -1.48, "asymmetry": 0.41, "isotope": "55Mn", "quadrupole_coupling_size_MHz": 11.8, "highest_NQR_line_MHz": 3.44}, "Mn2": {"Vzz_1e21_V_per_m2": -4.52, "asymmetry": 0.02, "isotope": "55Mn", "quadrupole_coupling_size_MHz": 36.0, "highest_NQR_line_MHz": 10.8}, "Mn3": {"Vzz_1e21_V_per_m2": 3.61, "asymmetry": 0.13, "isotope": "55Mn", "quadrupole_coupling_size_MHz": 28.8, "highest_NQR_line_MHz": 8.61}, "Mn4": {"Vzz_1e21_V_per_m2": -3.22, "asymmetry": 0.62, "isotope": "55Mn", "quadrupole_coupling_size_MHz": 25.7, "highest_NQR_line_MHz": 7.24}, "In": {"Vzz_1e21_V_per_m2": 3.26, "asymmetry": 0.78, "Vzz_axis": "at right angles to c", "isotope": "115In", "quadrupole_coupling_size_MHz": 60.9, "highest_NQR_line_MHz": 9.63}}}, "structure": {"cell": {"a": 4.964, "c": 8.062}, "sites": [["Ta", "1a", 0, 0, 0], ["Ta", "1a", 0, 0, 0.358], ["Ta", "1b", "1/3", "2/3", 0.4925], ["Mn", "1c", "2/3", "1/3", 0.4165], ["Mn", "1c", "2/3", "1/3", 0.9221], ["Mn", "3d", 0.4954, 0.5046, 0.1754], ["Mn", "3d", 0.8378, 0.1622, 0.6667], ["In", "1b", "1/3", "2/3", 0.8607]], "relaxed_in": "r²SCAN", "starting_structure": "a guess, made by putting other elements into another crystal's structure, and relaxing or resizing it with learned potentials"}, "ground_state": {"method": "r²SCAN", "program": "dft", "energy_above_hull_meV_per_atom": 37, "magnetic_order": "antiferromagnetic"}, "notes_on_the_results": {"notes": ["By Löwdin's projections, In's p orbital along the axis of Vzz holds 0.96 electrons, and the two across it 0.98 each on average. These counts move charge from anions to cations, so they compare only between sites with like neighbours, and to about 0.03 electron. In our tests an imbalance of under 0.2 electron followed the gradient poorly.", "At Ta1, Ta2, Ta3, Mn1, Mn2, Mn3 and Mn4, a coarser mesh of k-points may change the gradient by up to a quarter, or by 0.04 × 10²¹ V/m² where it is small.", "The gradients are those of the magnetic state, whose order, uneven filling of the orbitals or slight distortion can give a site a gradient or an asymmetry that the structure's symmetry forbids. Where it makes a site's atoms differ, the largest is given. Vzz runs from +3.43 to +3.61 at Mn3. An NQR line leaves out the hyperfine field of that order, which would split it.", "The remaining notes are on the crystal's structure and ground state.", "A non-collinear magnetic order, of which none was calculated, is likely to be lower.", "In its magnetic order, a distortion strains the crystal by up to 1.0% and shifts atoms by up to 0.06 Å, which is averaged out in the structure that is given."]}, "run_times": {"this_property": ["r²SCAN single point with electric field gradients, 2 runs (24 atoms, spin-polarised): 3.3 min (240 k-points) and 7.5 min (540 k-points) on 16 vCPUs (Intel Xeon).", "r²SCAN single point (24 atoms, 240 k-points, spin-polarised): 4.8 min on 16 vCPUs (Intel Xeon).", "Together these used 4.2 vCPU-hours."]}}